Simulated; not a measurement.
{"material": "amorphous Sn₆₂In₃₈ oxide", "family": "amorphous oxide semiconductors", "design": {"base": "Sn", "second": "In", "second_percent": 38, "third": null, "third_percent": 0, "fourth": null, "fourth_percent": 0}, "nominal_atomic_percent": {"In": 13.52, "O": 64.41, "Sn": 22.06}, "method": "One cell of this glass, which learned potentials quenched from the melt and DFT then relaxed. One cell's values scatter about the glass's. Springs kept the hot anions from pairing. So fast a quench leaves more disorder than a real glass has, and the composition may really crystallise or unmix. VASP then calculated the cells in r²SCAN+rVV10 at one k-point, without spin. A cell counts as relaxed if no force is over 0.15 eV/Å. A learned potential proposes how the ions follow a strain or a field, and directions in which it slides are pinned. That can leave one cell's modulus a fifth too high. The moduli are Voigt's averages, an upper bound. Neighbours are counted within 1.32 times the cation's usual distance to its three nearest anions, and their means are over the cations. The mean bond length averages each kind of bond's median. The formation energy is from the elements' crystals and molecules, whose runs had their own cutoff and k-meshes, with no correction. The electrons' responses are plain r²SCAN's. ε∞ is from our DFT code, by perturbation theory on a 3×3×3 mesh, with the cells as VASP had relaxed them. The ions' part of κ is VASP's, with Born charges from a finite field at one k-point. The spectrum is VASP's, of independent electrons on a 3×3×3 mesh, with the empty bands raised by HSE06's shift. Tauc's line is fitted where α is 30,000 to 200,000 per cm, and no gap is given where it ends well below the cells' lowest transitions. The index is at 633 nm, from our DFT code's ε∞, with that spectrum's dispersion.", "check_against_measurements": {"summary": "Against measurements on dense films and bulk glasses of oxides and oxynitrides, this method's mean error, and its root-mean-square error in a change, were: density 1% low and 5% (45 cases); Young's modulus 18% low and 21% (29 cases); index 1% high and 3% (34 cases); dielectric constant κ 3% low and 37% (76 cases); Tauc gap 13% low and 23% (31 cases, and 1 with no value). Over amorphous materials of all sorts, they were 1% high and 2% for 50 bond lengths, and 1% high and 13% for 53 coordination numbers. No formation energy or thermal conductivity was compared. Those cases had ε∞ from VASP's finite field at one k-point, so the index and κ with our DFT code's ε∞ haven't been compared with measurements.", "properties": {"density": {"bar": "met", "least_change_taken_as_resolved": "12%"}, "Young's modulus": {"bar": "missed, with an error in a change of 21% (23% among films), against a bar of 11% and 64% for predicting no change", "least_change_taken_as_resolved": "26%"}, "refractive index": {"bar": "missed, with an error in a change of 4.1% among films, against a bar of 3.5% and 19% for predicting no change", "least_change_taken_as_resolved": "7%"}, "dielectric constant κ": {"bar": "missed, with an error in a change of 37% (45% among films), against a bar of 15% and 90% for predicting no change", "least_change_taken_as_resolved": "57%"}, "mean bond length": {"bar": "missed, with an error in a change of 2.7% among films, against a bar of 2% and 22% for predicting no change", "least_change_taken_as_resolved": "4%"}, "mean coordination number": {"bar": "missed, with an error in a change of 13% (15% among films), against a bar of 10% and 69% for predicting no change", "least_change_taken_as_resolved": "17%"}}}, "atoms_in_the_cell": {"In": 14, "O": 65, "Sn": 22}, "density_g_per_cm3": 6.872, "youngs_modulus_gpa": 139.71, "mean_coordination": 6.028, "mean_bond_length_angstrom": 2.105, "formation_energy_ev_per_atom": -1.786, "static_dielectric_constant": 20.697, "refractive_index": 2.189, "tauc_gap_ev": 2.042, "bulk_modulus_gpa": 128.693, "shear_modulus_gpa": 52.958, "electronic_dielectric_constant": 4.505, "hse06_gap_between_levels_at_gamma_ev": 1.863, "failures": [], "structure_from_the_learned_potential": {"cubic_cell_side_angstrom": 10.867, "positions_angstrom": {"In": [[5.766, 8.074, 8.347], [0.207, 5.837, 1.194], [9.654, 9.058, 1.882], [4.345, 2.181, 4.31], [0.327, 3.268, 9.509], [0.142, 7.312, 4.213], [8.611, 0.777, 10.614], [7.478, 3.719, 8.738], [8.302, 9.81, 4.638], [2.989, 8.327, 0.855], [5.15, 5.592, 6.168], [3.524, 2.941, 1.011], [6.39, 8.813, 0.828], [1.664, 0.187, 8.07]], "O": [[5.482, 10.21, 8.157], [1.434, 6.62, 7.611], [6.094, 1.909, 8.893], [9.089, 5.619, 0.46], [1.213, 3.293, 5.324], [1.249, 5.71, 3.086], [7.106, 8.121, 4.068], [2.656, 4.244, 7.905], [8.245, 0.257, 8.641], [3.409, 1.267, 8.697], [9.178, 8.354, 6.025], [9.367, 6.985, 2.911], [0.943, 0.554, 5.889], [6.541, 0.129, 0.268], [2.596, 3.358, 2.948], [6.527, 10.39, 5.841], [4.194, 3.928, 10.107], [4.672, 9.101, 10.51], [6.392, 6.848, 9.975], [5.337, 6.221, 4.127], [4.411, 8.554, 5.526], [5.011, 1.996, 2.362], [8.133, 1.872, 1.507], [2.083, 9.895, 2.151], [0.164, 9.55, 8.156], [5.391, 9.763, 2.474], [7.741, 5.226, 5.199], [6.58, 6.99, 6.724], [7.993, 2.712, 6.751], [7.657, 4.314, 2.843], [10.657, 3.851, 7.48], [2.964, 9.65, 7.308], [8.059, 10.351, 2.66], [3.618, 0.884, 0.541], [3.753, 6.428, 0.004], [7.936, 8.346, 8.441], [10.381, 5.967, 5.704], [3.506, 7.414, 2.709], [4.954, 1.634, 6.471], [1.804, 10.303, 10.135], [10.399, 3.87, 1.906], [2.17, 7.86, 9.797], [8.473, 5.511, 8.359], [6.346, 6.838, 1.724], [1.417, 2.404, 0.269], [5.698, 4.275, 7.668], [0.492, 7.947, 1.072], [6.756, 1.736, 4.252], [1.609, 8.59, 5.008], [2.677, 6.034, 5.383], [10.248, 7.298, 9.349], [9.028, 0.293, 6.199], [0.119, 1.499, 8.327], [9.756, 2.626, 4.547], [4.064, 6.863, 7.789], [3.418, 0.271, 4.608], [10.338, 10.549, 0.395], [1.147, 5.045, 10.306], [10.442, 9.478, 3.765], [8.356, 8.551, 0.331], [4.495, 4.635, 1.912], [6.861, 4.155, 10.779], [4.286, 4.091, 4.933], [0.871, 1.178, 2.883], [9.119, 2.879, 10.063]], "Sn": [[9.187, 9.651, 7.605], [10.488, 2.027, 6.404], [2.686, 7.804, 6.509], [4.781, 0.21, 9.93], [0.442, 8.778, 10.019], [3.38, 5.361, 3.458], [1.439, 10.46, 4.124], [8.518, 3.771, 1.046], [5.094, 8.198, 3.691], [2.626, 5.969, 9.245], [1.175, 4.947, 6.482], [6.562, 0.798, 2.321], [7.888, 3.28, 4.661], [0.641, 3.144, 3.379], [8.547, 6.51, 6.629], [4.308, 2.998, 8.268], [6.953, 0.988, 7.186], [5.426, 5.474, 0.361], [4.477, 10.478, 6.243], [1.504, 0.529, 0.918], [8.436, 6.925, 9.92], [7.477, 6.283, 3.337]]}}, "structure_relaxed_by_dft": {"cubic_cell_side_angstrom": 10.831, "positions_angstrom": {"In": [[5.738, 8.054, 8.333], [0.204, 5.817, 1.189], [9.633, 9.023, 1.867], [4.303, 2.176, 4.285], [0.326, 3.256, 9.472], [0.146, 7.284, 4.204], [8.594, 0.774, 10.58], [7.456, 3.703, 8.711], [8.284, 9.787, 4.61], [2.982, 8.306, 0.853], [5.136, 5.584, 6.148], [3.511, 2.936, 1.001], [6.374, 8.8, 0.822], [1.656, 0.193, 8.039]], "O": [[5.474, 10.186, 8.119], [1.411, 6.59, 7.597], [6.059, 1.901, 8.879], [9.046, 5.603, 0.466], [1.221, 3.274, 5.308], [1.242, 5.665, 3.086], [7.087, 8.103, 4.059], [2.626, 4.212, 7.876], [8.213, 0.253, 8.609], [3.388, 1.268, 8.664], [9.161, 8.326, 5.997], [9.341, 6.958, 2.894], [0.951, 0.562, 5.87], [6.52, 0.142, 0.256], [2.594, 3.327, 2.94], [6.509, 10.35, 5.81], [4.161, 3.94, 10.055], [4.661, 9.074, 10.452], [6.369, 6.813, 9.935], [5.336, 6.196, 4.106], [4.392, 8.512, 5.513], [5.006, 2.011, 2.349], [8.119, 1.856, 1.518], [2.086, 9.864, 2.155], [0.183, 9.497, 8.104], [5.35, 9.743, 2.466], [7.71, 5.213, 5.188], [6.557, 6.985, 6.707], [7.965, 2.699, 6.732], [7.619, 4.297, 2.829], [10.6, 3.833, 7.452], [2.966, 9.615, 7.3], [8.016, 10.289, 2.62], [3.611, 0.882, 0.541], [3.74, 6.417, 0.022], [7.919, 8.323, 8.416], [10.339, 5.935, 5.677], [3.478, 7.391, 2.713], [4.926, 1.635, 6.447], [1.809, 10.271, 10.101], [10.354, 3.859, 1.899], [2.179, 7.835, 9.743], [8.449, 5.492, 8.334], [6.327, 6.827, 1.715], [1.407, 2.4, 0.269], [5.689, 4.263, 7.637], [0.513, 7.918, 1.071], [6.743, 1.708, 4.244], [1.598, 8.566, 5.006], [2.665, 6.02, 5.367], [10.229, 7.253, 9.328], [9.015, 0.297, 6.165], [0.09, 1.476, 8.315], [9.717, 2.636, 4.533], [4.049, 6.823, 7.776], [3.409, 0.256, 4.583], [10.312, 10.514, 0.39], [1.152, 5.02, 10.283], [10.404, 9.457, 3.752], [8.336, 8.526, 0.318], [4.483, 4.623, 1.914], [6.828, 4.126, 10.748], [4.278, 4.078, 4.926], [0.85, 1.178, 2.876], [9.086, 2.869, 10.028]], "Sn": [[9.166, 9.622, 7.574], [10.437, 2.014, 6.387], [2.663, 7.776, 6.511], [4.77, 0.224, 9.889], [0.453, 8.742, 9.974], [3.369, 5.346, 3.453], [1.431, 10.427, 4.108], [8.486, 3.751, 1.043], [5.076, 8.172, 3.677], [2.632, 5.933, 9.224], [1.164, 4.924, 6.459], [6.536, 0.797, 2.31], [7.844, 3.274, 4.646], [0.637, 3.143, 3.369], [8.518, 6.494, 6.611], [4.286, 2.993, 8.222], [6.918, 0.983, 7.167], [5.41, 5.458, 0.363], [4.464, 10.438, 6.215], [1.497, 0.528, 0.92], [8.408, 6.897, 9.887], [7.454, 6.266, 3.324]]}}, "run_times": ["melt and quench on the learned potential PET-MAD-S 1.6, 3 runs (101 to 104 atoms): 3,300 to 8,078 s each on 16 vCPUs (AMD EPYC).", "melt and quench on the learned potential PET-MAD-S 1.6, 3 runs (101 to 104 atoms): 8,531 to 8,857 s each on 4 vCPUs (AMD EPYC).", "r²SCAN response to a field in our DFT code, 4 runs (101 to 104 atoms): 28 to 32 s each on one H100."]}